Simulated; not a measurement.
{"material": "amorphous Zn₅₆In₂₄Si₂₀ oxide", "nominal_atomic_percent": {"In": 10.34, "O": 56.9, "Si": 8.62, "Zn": 24.14}, "how_its_cells_were_made": "The learned potential PET-MAD-S 1.6 cooled 6 melts of about 98 atoms (starting temperature 3500 to 3900 K) at 76 to 85 K/ps, with its pressure corrected to DFT's, to 45% of their starting temperature, and then to 300 K in a few ps. VASP, in r²SCAN+rVV10 without spin, then relaxed each glass's atoms and volume at 0 K. Springs kept the hot anions from pairing. So fast a quench leaves more disorder than a real glass has, and the composition may really crystallise or unmix.", "cell": "Number 1 of 6. One cell's values scatter about the glass's.", "atoms_in_the_cell": {"In": 10, "O": 57, "Si": 9, "Zn": 24}, "structure": {"method": "A learned potential's quench, last relaxed in r²SCAN+rVV10 by our DFT code.", "cubic_cell_side_angstrom": 10.713, "positions_angstrom": {"In": [[10.57, 2.84, 0.2], [1.73, 2.54, 7.78], [6.07, 0.75, 2.17], [6.56, 1.38, 9.72], [9.1, 9.92, 0.52], [3.33, 8.51, 5.37], [0.46, 5.6, 8.0], [4.07, 1.64, 5.36], [6.88, 7.06, 0.21], [8.91, 4.58, 5.83]], "O": [[8.22, 1.53, 8.33], [8.26, 8.28, 1.38], [4.58, 10.28, 5.46], [0.45, 9.78, 2.61], [7.49, 2.37, 2.56], [5.98, 2.32, 5.93], [6.88, 5.39, 6.12], [2.91, 9.71, 9.82], [7.88, 5.63, 1.54], [9.37, 4.62, 7.81], [0.07, 7.72, 8.23], [4.22, 10.25, 2.11], [0.2, 7.14, 2.32], [6.22, 3.37, 8.7], [1.8, 5.27, 4.21], [3.75, 6.39, 5.66], [0.35, 2.54, 3.29], [6.66, 10.03, 3.84], [5.09, 8.05, 0.98], [4.98, 5.5, 8.08], [0.98, 0.67, 8.43], [10.26, 6.21, 5.79], [5.92, 5.15, 10.64], [3.44, 1.53, 7.32], [4.38, 7.94, 3.58], [3.12, 8.53, 7.43], [2.14, 4.84, 6.94], [3.09, 4.24, 1.7], [3.71, 3.86, 9.66], [8.54, 2.62, 5.23], [0.4, 8.82, 0.23], [0.37, 4.68, 1.05], [2.31, 1.13, 4.27], [3.87, 3.88, 5.1], [5.44, 10.57, 8.87], [8.89, 9.46, 9.11], [2.53, 8.27, 1.75], [8.26, 7.65, 7.46], [4.74, 2.0, 3.31], [5.53, 2.26, 0.62], [9.43, 8.86, 4.4], [10.28, 0.81, 0.02], [10.65, 0.37, 4.86], [8.93, 6.83, 9.94], [6.17, 4.81, 3.42], [7.53, 6.96, 3.94], [8.94, 4.74, 3.68], [6.14, 7.92, 9.14], [0.91, 3.72, 9.28], [8.52, 3.18, 10.66], [5.94, 8.14, 5.86], [2.1, 1.65, 0.86], [0.81, 2.68, 5.91], [7.2, 0.07, 0.56], [1.3, 8.61, 4.78], [2.08, 6.39, 9.33], [7.19, 10.29, 6.42]], "Si": [[7.65, 5.55, 3.14], [2.8, 5.05, 5.47], [0.93, 8.46, 1.71], [4.09, 8.61, 2.13], [6.11, 9.69, 5.36], [9.26, 7.88, 8.74], [5.17, 4.48, 9.37], [0.84, 1.73, 4.64], [0.13, 9.61, 4.23]], "Zn": [[7.88, 8.72, 3.15], [8.86, 7.56, 5.67], [6.97, 9.49, 8.21], [9.18, 2.72, 3.33], [4.37, 3.95, 3.06], [3.41, 6.63, 7.87], [0.49, 6.71, 4.21], [1.38, 4.17, 2.66], [6.66, 2.89, 4.23], [2.17, 4.91, 10.59], [1.66, 8.33, 9.27], [3.67, 2.69, 0.5], [5.62, 6.54, 4.72], [6.44, 6.83, 7.47], [9.85, 0.6, 8.65], [5.66, 4.02, 6.72], [7.71, 1.42, 6.45], [8.29, 3.55, 8.83], [3.52, 10.45, 8.03], [4.76, 9.11, 10.05], [2.91, 0.94, 2.45], [1.52, 0.26, 10.33], [9.77, 6.18, 0.96], [7.0, 3.68, 1.02]]}}, "density": {"method": "The volume that VASP's r²SCAN+rVV10 gave after the learned potential's quench.", "known_error": "It was 4% from the measured density (root mean square) in 45 oxide glasses and dense films.", "g_per_cm3": 5.24}, "thermal_conductivity": {"method": "Calculated by the harmonic theory of Allen and Feldman, in r²SCAN+rVV10 without spin, by our plane-wave PAW DFT code. That relaxed the cell's atoms again at its volume, to 0.003 eV/Å, and found its force constants by perturbation theory, at 500 eV and Γ. They were interpolated to 4×4×4 wavevectors, with the long-ranged forces of the Born charges. A mode's diffusivity sums its couplings to the others by the heat flux, and we gave that sum's delta function a Gaussian's standard deviation of 1 meV, which is four spacings of the lower half of the modes. The modes have Bose–Einstein statistics, and the structure is frozen at every temperature. Anharmonicity, the long free paths of sound waves, any electrons' heat and a film's interfaces are left out.", "known_error": "It usually reads low, and it failed its check on films. For about 55 bulk oxide glasses at room temperature, it gave a median 0.8 of the measured value, and 0.65 to 1.1 for eight in ten. About a quarter of those were measured as diffusivities, which we multiplied by our own heat capacities. For 19 oxide and nitride films the median was 0.8 too, but that range was 0.5 to 1.6, and it predicted the changes between one laboratory's films no better than assuming none. In–Zn and In–Ga–Zn oxides read 0.45 to 0.75, and no oxide of Hf or Zr could be checked. Other temperatures are nearly unchecked, and the cold values can be much lower still, as Si₃N₄'s was at 100 K.", "at_300_k_w_per_m_k": 0.698, "along_x_y_and_z_at_300_k_w_per_m_k": [0.688, 0.712, 0.693], "by_temperature_w_per_m_k": {"100 K": 0.415, "150 K": 0.534, "200 K": 0.611, "250 K": 0.662, "300 K": 0.698, "400 K": 0.742, "500 K": 0.767, "600 K": 0.782}}, "dielectric_response": {"method": "Perturbation theory in r²SCAN+rVV10 by our DFT code, on a shifted 2×2×2 mesh, with the ions' part from the harmonic modes at Γ. One soft mode can dominate that part in a cell.", "known_error": "These weren't themselves checked against measurements. In 356 oxide cells both constants were a median 2% above those of a method in VASP, whose static constant erred by about 25% against measured oxides. That one was 1.6 to 1.8 times too high for five of nine films with much La or Zr, and only 0.4 to 0.6 of the four highest measured constants, those of Nb₂O₅, SrTa₂O₆, LaLuO₃ and a bismuth borate.", "electronic_dielectric_constant": 3.67, "static_dielectric_constant": 15.0, "mean_born_charges_e": {"In": 3.17, "O": -1.96, "Si": 3.25, "Zn": 2.12}}, "run_times": ["r²SCAN+rVV10 relaxation, perturbation theory with a field and Allen–Feldman sums in our DFT code (100 atoms): 726 s on 16 vCPUs (AMD EPYC)."]}